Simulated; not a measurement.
{"material": "amorphous Ca₀.₆La₀.₄O₁.₂ on 4H-SiC", "family": "amorphous insulators on GaN and silicon carbide", "design": {"channel": "4H-SiC", "host": "Ca", "guest": "La", "share": 0.4, "nitrogen": 0}, "what": "one periodic stack of amorphous Ca₀.₆La₀.₄O₁.₂ and 4H-SiC(0001), with two interfaces", "formula": "Ca27La18C120H24O66Si120", "method": "Quenched from the melt with the learned potential PET-MAD, and partly relaxed in r²SCAN with the channel's inner planes held. The barriers use this stack's line-up, HSE06 edges for the channel, and dielectric-dependent PBE0 edges for the vibrating glass. The channel is two mirrored halves, whose backs are capped with hydrogen and face each other across a gap.", "check_against_measurements": {"summary": "Barriers for holes were compared with 18 photoemission values from three groups, mostly of simple oxides on GaN. A change of insulator within one group's values was 0.63 eV off, against 1.03 eV for predicting no change, but among the metal oxides alone it was hardly better than predicting no change. Barriers for electrons failed the same check (1.6 eV off, no better than no change), and oxynitrides, the interface's own dipole and the other properties are unchecked.", "properties": {"barrier for holes": {"bar": "missed, with an error in a change of 0.63 eV, where 0.5 was allowed and predicting no change gives 1.03", "least_change_taken_as_resolved": "0.65 eV"}}, "failed": {"barrier for electrons": "an error in a change of 1.63 eV, against a bar of 0.50 and 1.60 for predicting no change"}}, "known_limit": "Against 12 measured cases on GaN and SiC, ten of this method's conduction edges were within about 0.8 eV, as often high as low. MgO's was about 3 eV too low, and that of an oxide of Al and Ti 1.5 eV too high. So a change in the barrier for electrons between insulators was no better than predicting none.", "caveats": ["By our own rule, a cell is partly crystallised if its cations' strongest Bragg peak is over half a perfect crystal's. Glassy ones have 0.15 to 0.4 of it, and some lie between.", "The hybrid's gaps of these glasses can miss those of real films by about 2 eV either way. Silica's is 9.9 eV against a measured 8.9 (Afanas'ev and Stesmans, 2000), and MgO's barriers on GaN are 2.3 eV for holes and 0.1 for electrons, against a measured 1.2 and 2.8 (Supardan and colleagues, 2019)."], "quench_ps": 13.8, "partly_crystallised": false, "strongest_bragg_peak_of_the_cations": 0.242, "barriers_ev": {"electrons": 0.106, "holes": 1.441}, "r2scan_gap_at_one_k_point_ev": 0.807, "largest_force_left_ev_angstrom": 0.061, "structure_from_learned_potential": {"lattice_angstrom": [[9.228, 5.328, 0.0], [-9.228, 5.328, 0.0], [0.0, 0.0, 51.023]], "sites_fractional": [["Si", 0.9995, 0.4944, 0.5388], ["Si", 0.1683, 0.8326, 0.5386], ["Si", 0.9989, 0.0011, 0.5389], ["Si", 0.1678, 0.3344, 0.539], ["Si", 0.3343, 0.6662, 0.5303], ["Si", 0.3303, 0.1632, 0.538], ["Si", 0.5038, 0.4989, 0.5382], ["Si", 0.6643, 0.8304, 0.5381], ["Si", 0.4971, 0.0012, 0.5376], ["Si", 0.6644, 0.3301, 0.5297], ["Si", 0.8302, 0.665, 0.5373], ["Si", 0.8339, 0.1666, 0.5383], ["C", 0.1641, 0.6632, 0.5253], ["C", 0.3313, 0.9982, 0.5247], ["C", 0.1665, 0.1682, 0.5254], ["C", 0.3362, 0.4989, 0.5251], ["C", 0.5001, 0.8353, 0.5245], ["C", 0.4975, 0.3313, 0.5242], ["C", 0.6655, 0.6654, 0.5246], ["C", 0.8306, 0.9984, 0.5254], ["C", 0.6661, 0.1638, 0.5242], ["C", 0.8343, 0.4984, 0.525], ["C", 0.0, 0.8316, 0.5258], ["C", 0.0011, 0.3324, 0.5253], ["Si", 0.1657, 0.6661, 0.4875], ["Si", 0.3321, 0.9996, 0.488], ["Si", 0.1658, 0.1664, 0.4885], ["Si", 0.3338, 0.4992, 0.4874], ["Si", 0.5005, 0.8342, 0.4872], ["Si", 0.4988, 0.3329, 0.4871], ["Si", 0.6669, 0.6671, 0.488], ["Si", 0.8335, 0.9997, 0.4885], ["Si", 0.6666, 0.1655, 0.487], ["Si", 0.8343, 0.5003, 0.4873], ["Si", 0.0002, 0.834, 0.4886], ["Si", 0.0003, 0.3326, 0.4883], ["C", 0.1667, 0.5, 0.4755], ["C", 0.3333, 0.8333, 0.4755], ["C", 0.1667, 1.0, 0.4755], ["C", 0.3333, 0.3333, 0.4755], ["C", 0.5, 0.6667, 0.4755], ["C", 0.5, 0.1667, 0.4755], ["C", 0.6667, 0.5, 0.4755], ["C", 0.8333, 0.8333, 0.4755], ["C", 0.6667, 1.0, 0.4755], ["C", 0.8333, 0.3333, 0.4755], ["C", 0.0, 0.6667, 0.4755], ["C", 0.0, 0.1667, 0.4755], ["Si", 0.1667, 0.5, 0.4384], ["Si", 0.3333, 0.8333, 0.4384], ["Si", 0.1667, 1.0, 0.4384], ["Si", 0.3333, 0.3333, 0.4384], ["Si", 0.5, 0.6667, 0.4384], ["Si", 0.5, 0.1667, 0.4384], ["Si", 0.6667, 0.5, 0.4384], ["Si", 0.8333, 0.8333, 0.4384], ["Si", 0.6667, 1.0, 0.4384], ["Si", 0.8333, 0.3333, 0.4384], ["Si", 0.0, 0.6667, 0.4384], ["Si", 0.0, 0.1667, 0.4384], ["C", 0.1667, 0.6667, 0.426], ["C", 0.3333, 0.0, 0.426], ["C", 0.1667, 0.1667, 0.426], ["C", 0.3333, 0.5, 0.426], ["C", 0.5, 0.8333, 0.426], ["C", 0.5, 0.3333, 0.426], ["C", 0.6667, 0.6667, 0.426], ["C", 0.8333, 0.0, 0.426], ["C", 0.6667, 0.1667, 0.426], ["C", 0.8333, 0.5, 0.426], ["C", 0.0, 0.8333, 0.426], ["C", 0.0, 0.3333, 0.426], ["Si", 0.1667, 0.6667, 0.389], ["Si", 0.3333, 0.0, 0.389], ["Si", 0.1667, 0.1667, 0.389], ["Si", 0.3333, 0.5, 0.389], ["Si", 0.5, 0.8333, 0.389], ["Si", 0.5, 0.3333, 0.389], ["Si", 0.6667, 0.6667, 0.389], ["Si", 0.8333, 0.0, 0.389], ["Si", 0.6667, 0.1667, 0.389], ["Si", 0.8333, 0.5, 0.389], ["Si", 0.0, 0.8333, 0.389], ["Si", 0.0, 0.3333, 0.389], ["C", 1.0, 0.5, 0.3768], ["C", 0.1667, 0.8333, 0.3768], ["C", 0.0, 0.0, 0.3768], ["C", 0.1667, 0.3333, 0.3768], ["C", 0.3333, 0.6667, 0.3768], ["C", 0.3333, 0.1667, 0.3768], ["C", 0.5, 0.5, 0.3768], ["C", 0.6667, 0.8333, 0.3768], ["C", 0.5, 1.0, 0.3768], ["C", 0.6667, 0.3333, 0.3768], ["C", 0.8333, 0.6667, 0.3768], ["C", 0.8333, 0.1667, 0.3768], ["Si", 1.0, 0.5, 0.3397], ["Si", 0.1667, 0.8333, 0.3397], ["Si", 0.0, 0.0, 0.3397], ["Si", 0.1667, 0.3333, 0.3397], ["Si", 0.3333, 0.6667, 0.3397], ["Si", 0.3333, 0.1667, 0.3397], ["Si", 0.5, 0.5, 0.3397], ["Si", 0.6667, 0.8333, 0.3397], ["Si", 0.5, 1.0, 0.3397], ["Si", 0.6667, 0.3333, 0.3397], ["Si", 0.8333, 0.6667, 0.3397], ["Si", 0.8333, 0.1667, 0.3397], ["C", 0.1667, 0.6667, 0.3273], ["C", 0.3333, 0.0, 0.3273], ["C", 0.1667, 0.1667, 0.3273], ["C", 0.3333, 0.5, 0.3273], ["C", 0.5, 0.8333, 0.3273], ["C", 0.5, 0.3333, 0.3273], ["C", 0.6667, 0.6667, 0.3273], ["C", 0.8333, 0.0, 0.3273], ["C", 0.6667, 0.1667, 0.3273], ["C", 0.8333, 0.5, 0.3273], ["C", 0.0, 0.8333, 0.3273], ["C", 0.0, 0.3333, 0.3273], ["H", 0.1667, 0.6667, 0.3064], ["H", 0.3333, 0.0, 0.3064], ["H", 0.1667, 0.1667, 0.3064], ["H", 0.3333, 0.5, 0.3064], ["H", 0.5, 0.8333, 0.3064], ["H", 0.5, 0.3333, 0.3064], ["H", 0.6667, 0.6667, 0.3064], ["H", 0.8333, 0.0, 0.3064], ["H", 0.6667, 0.1667, 0.3064], ["H", 0.8333, 0.5, 0.3064], ["H", 0.0, 0.8333, 0.3064], ["H", 0.0, 0.3333, 0.3064], ["Si", 0.0038, 0.5101, 0.9982], ["Si", 0.1683, 0.8378, 0.0006], ["Si", 0.9994, 0.0015, 0.0001], ["Si", 0.1675, 0.337, 0.9981], ["Si", 0.3358, 0.6665, 0.9998], ["Si", 0.3405, 0.1683, 0.9979], ["Si", 0.5018, 0.5001, 0.9985], ["Si", 0.667, 0.8339, 0.003], ["Si", 0.5026, 0.9987, 0.9995], ["Si", 0.6718, 0.3399, 0.9982], ["Si", 0.8356, 0.6715, 0.9996], ["Si", 0.8325, 0.1684, 0.9995], ["C", 0.1706, 0.6706, 0.0123], ["C", 0.3374, 0.0026, 0.0123], ["C", 0.1699, 0.1695, 0.0107], ["C", 0.3346, 0.4995, 0.0117], ["C", 0.5002, 0.8331, 0.0131], ["C", 0.5035, 0.3358, 0.0115], ["C", 0.6669, 0.6663, 0.0124], ["C", 0.8346, 0.0034, 0.0129], ["C", 0.6673, 0.1695, 0.0116], ["C", 0.8359, 0.5048, 0.0118], ["C", 0.0005, 0.8364, 0.0128], ["C", 0.001, 0.3373, 0.011], ["Si", 0.1671, 0.667, 0.0491], ["Si", 0.3344, 0.0009, 0.049], ["Si", 0.1676, 0.1675, 0.0485], ["Si", 0.3333, 0.4992, 0.0488], ["Si", 0.4999, 0.8333, 0.0497], ["Si", 0.5006, 0.3336, 0.0486], ["Si", 0.6664, 0.6662, 0.0494], ["Si", 0.8333, 0.0004, 0.0497], ["Si", 0.6666, 0.1676, 0.0488], ["Si", 0.8337, 0.5006, 0.0488], ["Si", 1.0, 0.8337, 0.0494], ["Si", 0.0003, 0.3343, 0.0485], ["C", 0.1667, 0.5, 0.0616], ["C", 0.3333, 0.8333, 0.0616], ["C", 0.1667, 1.0, 0.0616], ["C", 0.3333, 0.3333, 0.0616], ["C", 0.5, 0.6667, 0.0616], ["C", 0.5, 0.1667, 0.0616], ["C", 0.6667, 0.5, 0.0616], ["C", 0.8333, 0.8333, 0.0616], ["C", 0.6667, 1.0, 0.0616], ["C", 0.8333, 0.3333, 0.0616], ["C", 0.0, 0.6667, 0.0616], ["C", 0.0, 0.1667, 0.0616], ["Si", 0.1667, 0.5, 0.0987], ["Si", 0.3333, 0.8333, 0.0987], ["Si", 0.1667, 1.0, 0.0987], ["Si", 0.3333, 0.3333, 0.0987], ["Si", 0.5, 0.6667, 0.0987], ["Si", 0.5, 0.1667, 0.0987], ["Si", 0.6667, 0.5, 0.0987], ["Si", 0.8333, 0.8333, 0.0987], ["Si", 0.6667, 1.0, 0.0987], ["Si", 0.8333, 0.3333, 0.0987], ["Si", 0.0, 0.6667, 0.0987], ["Si", 0.0, 0.1667, 0.0987], ["C", 0.1667, 0.6667, 0.1111], ["C", 0.3333, 0.0, 0.1111], ["C", 0.1667, 0.1667, 0.1111], ["C", 0.3333, 0.5, 0.1111], ["C", 0.5, 0.8333, 0.1111], ["C", 0.5, 0.3333, 0.1111], ["C", 0.6667, 0.6667, 0.1111], ["C", 0.8333, 0.0, 0.1111], ["C", 0.6667, 0.1667, 0.1111], ["C", 0.8333, 0.5, 0.1111], ["C", 0.0, 0.8333, 0.1111], ["C", 0.0, 0.3333, 0.1111], ["Si", 0.1667, 0.6667, 0.1481], ["Si", 0.3333, 0.0, 0.1481], ["Si", 0.1667, 0.1667, 0.1481], ["Si", 0.3333, 0.5, 0.1481], ["Si", 0.5, 0.8333, 0.1481], ["Si", 0.5, 0.3333, 0.1481], ["Si", 0.6667, 0.6667, 0.1481], ["Si", 0.8333, 0.0, 0.1481], ["Si", 0.6667, 0.1667, 0.1481], ["Si", 0.8333, 0.5, 0.1481], ["Si", 0.0, 0.8333, 0.1481], ["Si", 0.0, 0.3333, 0.1481], ["C", 1.0, 0.5, 0.1603], ["C", 0.1667, 0.8333, 0.1603], ["C", 0.0, 0.0, 0.1603], ["C", 0.1667, 0.3333, 0.1603], ["C", 0.3333, 0.6667, 0.1603], ["C", 0.3333, 0.1667, 0.1603], ["C", 0.5, 0.5, 0.1603], ["C", 0.6667, 0.8333, 0.1603], ["C", 0.5, 1.0, 0.1603], ["C", 0.6667, 0.3333, 0.1603], ["C", 0.8333, 0.6667, 0.1603], ["C", 0.8333, 0.1667, 0.1603], ["Si", 1.0, 0.5, 0.1974], ["Si", 0.1667, 0.8333, 0.1974], ["Si", 0.0, 0.0, 0.1974], ["Si", 0.1667, 0.3333, 0.1974], ["Si", 0.3333, 0.6667, 0.1974], ["Si", 0.3333, 0.1667, 0.1974], ["Si", 0.5, 0.5, 0.1974], ["Si", 0.6667, 0.8333, 0.1974], ["Si", 0.5, 1.0, 0.1974], ["Si", 0.6667, 0.3333, 0.1974], ["Si", 0.8333, 0.6667, 0.1974], ["Si", 0.8333, 0.1667, 0.1974], ["C", 0.1667, 0.6667, 0.2097], ["C", 0.3333, 0.0, 0.2097], ["C", 0.1667, 0.1667, 0.2097], ["C", 0.3333, 0.5, 0.2097], ["C", 0.5, 0.8333, 0.2097], ["C", 0.5, 0.3333, 0.2097], ["C", 0.6667, 0.6667, 0.2097], ["C", 0.8333, 0.0, 0.2097], ["C", 0.6667, 0.1667, 0.2097], ["C", 0.8333, 0.5, 0.2097], ["C", 0.0, 0.8333, 0.2097], ["C", 0.0, 0.3333, 0.2097], ["H", 0.1667, 0.6667, 0.2307], ["H", 0.3333, 0.0, 0.2307], ["H", 0.1667, 0.1667, 0.2307], ["H", 0.3333, 0.5, 0.2307], ["H", 0.5, 0.8333, 0.2307], ["H", 0.5, 0.3333, 0.2307], ["H", 0.6667, 0.6667, 0.2307], ["H", 0.8333, 0.0, 0.2307], ["H", 0.6667, 0.1667, 0.2307], ["H", 0.8333, 0.5, 0.2307], ["H", 0.0, 0.8333, 0.2307], ["H", 0.0, 0.3333, 0.2307], ["Ca", 0.5559, 0.1283, 0.6544], ["O", 0.9939, 0.4925, 0.5705], ["O", 0.9969, 0.6773, 0.6748], ["O", 0.1777, 0.8249, 0.5702], ["O", 0.9265, 0.701, 0.9065], ["Ca", 0.8813, 0.4583, 0.6503], ["Ca", 0.5453, 0.1574, 0.9406], ["O", 0.1632, 0.8449, 0.9692], ["O", 0.823, 0.0279, 0.7972], ["O", 0.2169, 0.7343, 0.8494], ["O", 0.9656, 0.0171, 0.9155], ["O", 0.5165, 0.082, 0.8575], ["La", 0.073, 0.619, 0.8858], ["O", 0.1358, 0.8713, 0.8008], ["O", 0.4016, 0.1908, 0.6282], ["La", 0.0267, 0.2735, 0.8089], ["La", 0.3715, 0.1659, 0.8856], ["O", 0.3339, 0.9819, 0.6765], ["O", 0.0414, 0.4778, 0.7911], ["O", 0.756, 0.8829, 0.627], ["O", 0.145, 0.0534, 0.8644], ["O", 0.8927, 0.4969, 0.8549], ["La", 0.7517, 0.9456, 0.9417], ["La", 0.7593, 0.2757, 0.8763], ["O", 0.4477, 0.8855, 0.7995], ["Ca", 0.3441, 0.0083, 0.5984], ["O", 0.6378, 0.6731, 0.6796], ["La", 0.2197, 0.0996, 0.6588], ["O", 0.6077, 0.3249, 0.9058], ["O", 0.8032, 0.5713, 0.7257], ["O", 0.4177, 0.5617, 0.6211], ["Ca", 0.3107, 0.821, 0.9447], ["Ca", 0.2005, 0.7648, 0.6492], ["Ca", 0.2873, 0.6516, 0.5979], ["O", 0.325, 0.6772, 0.6749], ["Ca", 0.3128, 0.9463, 0.8304], ["O", 0.1193, 0.1934, 0.7741], ["Ca", 0.7053, 0.8691, 0.7082], ["O", 0.2843, 0.3119, 0.908], ["O", 0.4196, 0.8634, 0.6203], ["Ca", 0.9717, 0.3459, 0.9442], ["O", 0.5048, 0.0079, 0.5687], ["Ca", 0.2724, 0.8716, 0.7689], ["O", 0.1617, 0.9849, 0.7426], ["O", 0.3513, 0.1667, 0.9662], ["Ca", 0.3474, 0.648, 0.8311], ["O", 0.8313, 0.6816, 0.9677], ["O", 0.8151, 0.645, 0.5688], ["Ca", 0.9982, 0.6256, 0.8176], ["Ca", 0.7781, 0.4347, 0.5895], ["Ca", 0.6614, 0.9994, 0.8296], ["O", 0.3405, 0.168, 0.5692], ["Ca", 0.6789, 0.5939, 0.7583], ["O", 0.7975, 0.579, 0.6213], ["Ca", 0.6306, 0.91, 0.7707], ["O", 0.9851, 0.9983, 0.9683], ["O", 0.8253, 0.1572, 0.9677], ["O", 0.0082, 0.5264, 0.9668], ["O", 0.1668, 0.3433, 0.9656], ["Ca", 0.9996, 0.794, 0.7143], ["O", 0.7918, 0.2283, 0.626], ["Ca", 0.3343, 0.3204, 0.5988], ["La", 0.8668, 0.0912, 0.6534], ["Ca", 0.0081, 0.8401, 0.9423], ["O", 0.9484, 0.9628, 0.683], ["Ca", 0.64, 0.6571, 0.5985], ["O", 0.6504, 0.9859, 0.6742], ["La", 0.3715, 0.5384, 0.9333], ["O", 0.5506, 0.7976, 0.8521], ["O", 0.5101, 0.5048, 0.9666], ["O", 0.504, 0.4846, 0.5695], ["La", 0.2642, 0.4579, 0.6567], ["O", 0.3123, 0.312, 0.6882], ["O", 0.864, 0.619, 0.7814], ["O", 0.1144, 0.5289, 0.6289], ["O", 0.1077, 0.8968, 0.6301], ["O", 0.9974, 0.0014, 0.57], ["La", 0.3459, 0.8301, 0.707], ["O", 0.6709, 0.0576, 0.9121], ["La", 0.4851, 0.8767, 0.8874], ["O", 0.1404, 0.7064, 0.7367], ["La", 0.9817, 0.9378, 0.779], ["O", 0.8265, 0.1755, 0.5695], ["Ca", 0.5336, 0.7812, 0.6499], ["O", 0.506, 0.9817, 0.9679], ["O", 0.7766, 0.8321, 0.7494], ["Ca", 0.1739, 0.1658, 0.9438], ["La", 0.2483, 0.2309, 0.736], ["O", 0.6414, 0.8165, 0.5693], ["O", 0.5303, 0.8872, 0.7328], ["O", 0.3459, 0.9913, 0.9122], ["O", 0.2949, 0.6766, 0.9095], ["Ca", 0.929, 0.8786, 0.8819], ["Ca", 0.6624, 0.9964, 0.5962], ["O", 0.6795, 0.35, 0.9662], ["La", 0.696, 0.5311, 0.9336], ["O", 0.2031, 0.4027, 0.8409], ["Ca", 0.9936, 0.8254, 0.5924], ["O", 0.3464, 0.6674, 0.9681], ["La", 0.0921, 0.2516, 0.8766], ["O", 0.1824, 0.3578, 0.5704], ["O", 0.1111, 0.2382, 0.6343], ["O", 0.6143, 0.7094, 0.9212], ["O", 0.9876, 0.3756, 0.9], ["Ca", 0.0051, 0.3143, 0.5997], ["O", 0.8733, 0.172, 0.8505], ["La", 0.5905, 0.448, 0.6977], ["La", 0.8566, 0.7537, 0.6544], ["La", 0.9443, 0.5122, 0.7529], ["O", 0.6827, 0.3381, 0.6747], ["O", 0.4808, 0.3918, 0.741]]}, "structure_after_r2scan": {"lattice_angstrom": [[9.228, 5.328, 0.0], [-9.228, 5.328, 0.0], [0.0, 0.0, 51.023]], "sites_fractional": [["Si", 0.999, 0.4942, 0.539], ["Si", 0.168, 0.8328, 0.5389], ["Si", 0.9984, 0.0005, 0.5393], ["Si", 0.1668, 0.3343, 0.539], ["Si", 0.3342, 0.6661, 0.5295], ["Si", 0.3296, 0.1631, 0.5383], ["Si", 0.5037, 0.4992, 0.5384], ["Si", 0.6638, 0.8306, 0.5382], ["Si", 0.4959, 0.0012, 0.5377], ["Si", 0.6636, 0.3298, 0.5288], ["Si", 0.8294, 0.6656, 0.5374], ["Si", 0.834, 0.1667, 0.5384], ["C", 0.1642, 0.6635, 0.5255], ["C", 0.3307, 0.9984, 0.5249], ["C", 0.1659, 0.1679, 0.5257], ["C", 0.3357, 0.4989, 0.5252], ["C", 0.4996, 0.8354, 0.5245], ["C", 0.4971, 0.3312, 0.5244], ["C", 0.665, 0.6658, 0.5247], ["C", 0.8305, 0.9986, 0.5257], ["C", 0.6658, 0.1639, 0.5244], ["C", 0.8336, 0.4985, 0.5252], ["C", 0.9998, 0.8314, 0.5259], ["C", 0.0004, 0.3323, 0.5253], ["Si", 0.1656, 0.666, 0.4875], ["Si", 0.3318, 0.9995, 0.4882], ["Si", 0.1654, 0.166, 0.4887], ["Si", 0.3339, 0.4993, 0.4874], ["Si", 0.5004, 0.8343, 0.4872], ["Si", 0.4988, 0.3329, 0.4871], ["Si", 0.6668, 0.6673, 0.4881], ["Si", 0.8337, 0.9997, 0.4887], ["Si", 0.6664, 0.1655, 0.4871], ["Si", 0.834, 0.5, 0.4873], ["Si", 0.0002, 0.8342, 0.4888], ["Si", 0.0002, 0.3323, 0.4885], ["C", 0.1667, 0.5, 0.4755], ["C", 0.3333, 0.8333, 0.4755], ["C", 0.1667, 1.0, 0.4755], ["C", 0.3333, 0.3333, 0.4755], ["C", 0.5, 0.6667, 0.4755], ["C", 0.5, 0.1667, 0.4755], ["C", 0.6667, 0.5, 0.4755], ["C", 0.8333, 0.8333, 0.4755], ["C", 0.6667, 1.0, 0.4755], ["C", 0.8333, 0.3333, 0.4755], ["C", 0.0, 0.6667, 0.4755], ["C", 0.0, 0.1667, 0.4755], ["Si", 0.1667, 0.5, 0.4384], ["Si", 0.3333, 0.8333, 0.4384], ["Si", 0.1667, 1.0, 0.4384], ["Si", 0.3333, 0.3333, 0.4384], ["Si", 0.5, 0.6667, 0.4384], ["Si", 0.5, 0.1667, 0.4384], ["Si", 0.6667, 0.5, 0.4384], ["Si", 0.8333, 0.8333, 0.4384], ["Si", 0.6667, 1.0, 0.4384], ["Si", 0.8333, 0.3333, 0.4384], ["Si", 0.0, 0.6667, 0.4384], ["Si", 0.0, 0.1667, 0.4384], ["C", 0.1667, 0.6667, 0.426], ["C", 0.3333, 0.0, 0.426], ["C", 0.1667, 0.1667, 0.426], ["C", 0.3333, 0.5, 0.426], ["C", 0.5, 0.8333, 0.426], ["C", 0.5, 0.3333, 0.426], ["C", 0.6667, 0.6667, 0.426], ["C", 0.8333, 0.0, 0.426], ["C", 0.6667, 0.1667, 0.426], ["C", 0.8333, 0.5, 0.426], ["C", 0.0, 0.8333, 0.426], ["C", 0.0, 0.3333, 0.426], ["Si", 0.1667, 0.6667, 0.389], ["Si", 0.3333, 0.0, 0.389], ["Si", 0.1667, 0.1667, 0.389], ["Si", 0.3333, 0.5, 0.389], ["Si", 0.5, 0.8333, 0.389], ["Si", 0.5, 0.3333, 0.389], ["Si", 0.6667, 0.6667, 0.389], ["Si", 0.8333, 0.0, 0.389], ["Si", 0.6667, 0.1667, 0.389], ["Si", 0.8333, 0.5, 0.389], ["Si", 0.0, 0.8333, 0.389], ["Si", 0.0, 0.3333, 0.389], ["C", 1.0, 0.5, 0.3768], ["C", 0.1667, 0.8333, 0.3768], ["C", 0.0, 0.0, 0.3768], ["C", 0.1667, 0.3333, 0.3768], ["C", 0.3333, 0.6667, 0.3768], ["C", 0.3333, 0.1667, 0.3768], ["C", 0.5, 0.5, 0.3768], ["C", 0.6667, 0.8333, 0.3768], ["C", 0.5, 1.0, 0.3768], ["C", 0.6667, 0.3333, 0.3768], ["C", 0.8333, 0.6667, 0.3768], ["C", 0.8333, 0.1667, 0.3768], ["Si", 1.0, 0.5, 0.3397], ["Si", 0.1667, 0.8333, 0.3397], ["Si", 0.0, 0.0, 0.3397], ["Si", 0.1667, 0.3333, 0.3397], ["Si", 0.3333, 0.6667, 0.3397], ["Si", 0.3333, 0.1667, 0.3397], ["Si", 0.5, 0.5, 0.3397], ["Si", 0.6667, 0.8333, 0.3397], ["Si", 0.5, 1.0, 0.3397], ["Si", 0.6667, 0.3333, 0.3397], ["Si", 0.8333, 0.6667, 0.3397], ["Si", 0.8333, 0.1667, 0.3397], ["C", 0.1667, 0.6667, 0.3273], ["C", 0.3333, 0.0, 0.3273], ["C", 0.1667, 0.1667, 0.3273], ["C", 0.3333, 0.5, 0.3273], ["C", 0.5, 0.8333, 0.3273], ["C", 0.5, 0.3333, 0.3273], ["C", 0.6667, 0.6667, 0.3273], ["C", 0.8333, 0.0, 0.3273], ["C", 0.6667, 0.1667, 0.3273], ["C", 0.8333, 0.5, 0.3273], ["C", 0.0, 0.8333, 0.3273], ["C", 0.0, 0.3333, 0.3273], ["H", 0.1667, 0.6667, 0.3064], ["H", 0.3333, 0.0, 0.3064], ["H", 0.1667, 0.1667, 0.3064], ["H", 0.3333, 0.5, 0.3064], ["H", 0.5, 0.8333, 0.3064], ["H", 0.5, 0.3333, 0.3064], ["H", 0.6667, 0.6667, 0.3064], ["H", 0.8333, 0.0, 0.3064], ["H", 0.6667, 0.1667, 0.3064], ["H", 0.8333, 0.5, 0.3064], ["H", 0.0, 0.8333, 0.3064], ["H", 0.0, 0.3333, 0.3064], ["Si", 0.0022, 0.5076, 0.9986], ["Si", 0.1685, 0.8351, 0.001], ["Si", 0.9996, 0.9988, 0.9995], ["Si", 0.166, 0.3351, 0.9982], ["Si", 0.3332, 0.6652, 0.9997], ["Si", 0.3375, 0.168, 0.999], ["Si", 0.4984, 0.4977, 0.9987], ["Si", 0.6659, 0.8323, 0.0081], ["Si", 0.5019, 0.0004, 0.9999], ["Si", 0.6701, 0.3388, 0.9986], ["Si", 0.8368, 0.6704, 0.9997], ["Si", 0.8303, 0.167, 0.9993], ["C", 0.1695, 0.6683, 0.0126], ["C", 0.3364, 0.0017, 0.0125], ["C", 0.167, 0.1677, 0.011], ["C", 0.3332, 0.499, 0.0116], ["C", 0.4993, 0.8327, 0.013], ["C", 0.5023, 0.3354, 0.0119], ["C", 0.6662, 0.665, 0.0122], ["C", 0.8336, 0.0012, 0.0124], ["C", 0.6669, 0.1691, 0.0118], ["C", 0.8347, 0.5036, 0.012], ["C", 0.0006, 0.8351, 0.0128], ["C", 0.9993, 0.3347, 0.011], ["Si", 0.1667, 0.6662, 0.0491], ["Si", 0.3342, 0.001, 0.0491], ["Si", 0.1672, 0.1669, 0.0485], ["Si", 0.3324, 0.4987, 0.0487], ["Si", 0.4988, 0.8331, 0.0502], ["Si", 0.5001, 0.3334, 0.0487], ["Si", 0.6663, 0.6651, 0.0499], ["Si", 0.8341, 0.001, 0.0501], ["Si", 0.6666, 0.1681, 0.0488], ["Si", 0.8339, 0.5005, 0.0488], ["Si", 0.0005, 0.8335, 0.0493], ["Si", 0.9998, 0.3341, 0.0484], ["C", 0.1667, 0.5, 0.0616], ["C", 0.3333, 0.8333, 0.0616], ["C", 0.1667, 1.0, 0.0616], ["C", 0.3333, 0.3333, 0.0616], ["C", 0.5, 0.6667, 0.0616], ["C", 0.5, 0.1667, 0.0616], ["C", 0.6667, 0.5, 0.0616], ["C", 0.8333, 0.8333, 0.0616], ["C", 0.6667, 1.0, 0.0616], ["C", 0.8333, 0.3333, 0.0616], ["C", 0.0, 0.6667, 0.0616], ["C", 0.0, 0.1667, 0.0616], ["Si", 0.1667, 0.5, 0.0987], ["Si", 0.3333, 0.8333, 0.0987], ["Si", 0.1667, 1.0, 0.0987], ["Si", 0.3333, 0.3333, 0.0987], ["Si", 0.5, 0.6667, 0.0987], ["Si", 0.5, 0.1667, 0.0987], ["Si", 0.6667, 0.5, 0.0987], ["Si", 0.8333, 0.8333, 0.0987], ["Si", 0.6667, 1.0, 0.0987], ["Si", 0.8333, 0.3333, 0.0987], ["Si", 0.0, 0.6667, 0.0987], ["Si", 0.0, 0.1667, 0.0987], ["C", 0.1667, 0.6667, 0.1111], ["C", 0.3333, 0.0, 0.1111], ["C", 0.1667, 0.1667, 0.1111], ["C", 0.3333, 0.5, 0.1111], ["C", 0.5, 0.8333, 0.1111], ["C", 0.5, 0.3333, 0.1111], ["C", 0.6667, 0.6667, 0.1111], ["C", 0.8333, 0.0, 0.1111], ["C", 0.6667, 0.1667, 0.1111], ["C", 0.8333, 0.5, 0.1111], ["C", 0.0, 0.8333, 0.1111], ["C", 0.0, 0.3333, 0.1111], ["Si", 0.1667, 0.6667, 0.1481], ["Si", 0.3333, 0.0, 0.1481], ["Si", 0.1667, 0.1667, 0.1481], ["Si", 0.3333, 0.5, 0.1481], ["Si", 0.5, 0.8333, 0.1481], ["Si", 0.5, 0.3333, 0.1481], ["Si", 0.6667, 0.6667, 0.1481], ["Si", 0.8333, 0.0, 0.1481], ["Si", 0.6667, 0.1667, 0.1481], ["Si", 0.8333, 0.5, 0.1481], ["Si", 0.0, 0.8333, 0.1481], ["Si", 0.0, 0.3333, 0.1481], ["C", 1.0, 0.5, 0.1603], ["C", 0.1667, 0.8333, 0.1603], ["C", 0.0, 0.0, 0.1603], ["C", 0.1667, 0.3333, 0.1603], ["C", 0.3333, 0.6667, 0.1603], ["C", 0.3333, 0.1667, 0.1603], ["C", 0.5, 0.5, 0.1603], ["C", 0.6667, 0.8333, 0.1603], ["C", 0.5, 1.0, 0.1603], ["C", 0.6667, 0.3333, 0.1603], ["C", 0.8333, 0.6667, 0.1603], ["C", 0.8333, 0.1667, 0.1603], ["Si", 1.0, 0.5, 0.1974], ["Si", 0.1667, 0.8333, 0.1974], ["Si", 0.0, 0.0, 0.1974], ["Si", 0.1667, 0.3333, 0.1974], ["Si", 0.3333, 0.6667, 0.1974], ["Si", 0.3333, 0.1667, 0.1974], ["Si", 0.5, 0.5, 0.1974], ["Si", 0.6667, 0.8333, 0.1974], ["Si", 0.5, 1.0, 0.1974], ["Si", 0.6667, 0.3333, 0.1974], ["Si", 0.8333, 0.6667, 0.1974], ["Si", 0.8333, 0.1667, 0.1974], ["C", 0.1667, 0.6667, 0.2097], ["C", 0.3333, 0.0, 0.2097], ["C", 0.1667, 0.1667, 0.2097], ["C", 0.3333, 0.5, 0.2097], ["C", 0.5, 0.8333, 0.2097], ["C", 0.5, 0.3333, 0.2097], ["C", 0.6667, 0.6667, 0.2097], ["C", 0.8333, 0.0, 0.2097], ["C", 0.6667, 0.1667, 0.2097], ["C", 0.8333, 0.5, 0.2097], ["C", 0.0, 0.8333, 0.2097], ["C", 0.0, 0.3333, 0.2097], ["H", 0.1667, 0.6667, 0.2307], ["H", 0.3333, 0.0, 0.2307], ["H", 0.1667, 0.1667, 0.2307], ["H", 0.3333, 0.5, 0.2307], ["H", 0.5, 0.8333, 0.2307], ["H", 0.5, 0.3333, 0.2307], ["H", 0.6667, 0.6667, 0.2307], ["H", 0.8333, 0.0, 0.2307], ["H", 0.6667, 0.1667, 0.2307], ["H", 0.8333, 0.5, 0.2307], ["H", 0.0, 0.8333, 0.2307], ["H", 0.0, 0.3333, 0.2307], ["Ca", 0.557, 0.132, 0.6548], ["O", 0.9929, 0.494, 0.5707], ["O", 0.9948, 0.6816, 0.6759], ["O", 0.1763, 0.8235, 0.5706], ["O", 0.9133, 0.6918, 0.9073], ["Ca", 0.8783, 0.4616, 0.6508], ["Ca", 0.5214, 0.1583, 0.9426], ["O", 0.1663, 0.8371, 0.9696], ["O", 0.7878, 0.0442, 0.7945], ["O", 0.1933, 0.7423, 0.8521], ["O", 0.9387, 0.0203, 0.912], ["O", 0.4754, 0.0704, 0.8577], ["La", 0.0442, 0.5956, 0.8859], ["O", 0.0726, 0.8597, 0.8034], ["O", 0.4017, 0.1939, 0.6284], ["La", 0.9893, 0.2911, 0.8094], ["La", 0.3489, 0.1671, 0.8877], ["O", 0.3333, 0.9861, 0.6772], ["O", 0.0723, 0.5322, 0.7941], ["O", 0.7514, 0.8815, 0.6267], ["O", 0.1266, 0.0421, 0.8626], ["O", 0.8632, 0.4777, 0.8549], ["La", 0.7322, 0.9466, 0.9376], ["La", 0.7232, 0.2571, 0.8765], ["O", 0.4102, 0.8722, 0.7965], ["Ca", 0.3413, 0.01, 0.5987], ["O", 0.6388, 0.6766, 0.6806], ["La", 0.2196, 0.1032, 0.659], ["O", 0.5836, 0.317, 0.9072], ["O", 0.7968, 0.5673, 0.7279], ["O", 0.4161, 0.5682, 0.6211], ["Ca", 0.3171, 0.8309, 0.9434], ["Ca", 0.1994, 0.7691, 0.6499], ["Ca", 0.2837, 0.6569, 0.5984], ["O", 0.3231, 0.6829, 0.6758], ["Ca", 0.2413, 0.9523, 0.8352], ["O", 0.0876, 0.2197, 0.772], ["Ca", 0.7055, 0.8742, 0.7081], ["O", 0.2552, 0.3096, 0.9074], ["O", 0.4172, 0.8673, 0.6211], ["Ca", 0.969, 0.3419, 0.9449], ["O", 0.5026, 0.0077, 0.5689], ["Ca", 0.2202, 0.8537, 0.7728], ["O", 0.1381, 0.9911, 0.7459], ["O", 0.3459, 0.1698, 0.9675], ["Ca", 0.2917, 0.649, 0.8237], ["O", 0.8317, 0.6814, 0.9679], ["O", 0.8139, 0.6454, 0.5688], ["Ca", 0.9507, 0.6168, 0.8183], ["Ca", 0.7774, 0.4382, 0.5898], ["Ca", 0.6161, 0.9962, 0.8264], ["O", 0.3395, 0.1689, 0.5694], ["Ca", 0.6641, 0.5765, 0.7603], ["O", 0.8025, 0.5855, 0.6213], ["Ca", 0.5959, 0.8933, 0.7696], ["O", 0.9833, 0.9932, 0.9677], ["O", 0.8223, 0.1501, 0.9675], ["O", 0.0061, 0.5209, 0.9673], ["O", 0.1661, 0.3403, 0.9657], ["Ca", 0.9862, 0.7879, 0.7162], ["O", 0.7913, 0.2345, 0.626], ["Ca", 0.33, 0.3209, 0.5988], ["La", 0.8689, 0.0934, 0.6523], ["Ca", 0.017, 0.8382, 0.9423], ["O", 0.9443, 0.9676, 0.6834], ["Ca", 0.6384, 0.6599, 0.5986], ["O", 0.6571, 0.9944, 0.6733], ["La", 0.3609, 0.5347, 0.9339], ["O", 0.507, 0.7828, 0.846], ["O", 0.5061, 0.5043, 0.9668], ["O", 0.5038, 0.4847, 0.5697], ["La", 0.2618, 0.4634, 0.6564], ["O", 0.3013, 0.3145, 0.6893], ["O", 0.809, 0.5331, 0.7834], ["O", 0.1129, 0.5338, 0.6296], ["O", 0.108, 0.9001, 0.6304], ["O", 0.996, 0.9985, 0.5704], ["La", 0.3361, 0.8323, 0.7085], ["O", 0.6068, 0.0236, 0.9117], ["La", 0.4417, 0.8493, 0.8814], ["O", 0.1239, 0.7064, 0.7378], ["La", 0.9558, 0.9671, 0.7787], ["O", 0.8255, 0.1764, 0.5697], ["Ca", 0.5322, 0.7867, 0.6505], ["O", 0.5066, 0.9844, 0.9684], ["O", 0.7568, 0.82, 0.752], ["Ca", 0.169, 0.1575, 0.9432], ["La", 0.2359, 0.2357, 0.7361], ["O", 0.6387, 0.8176, 0.5694], ["O", 0.5329, 0.894, 0.7301], ["O", 0.2706, 0.0014, 0.9188], ["O", 0.2718, 0.6685, 0.9098], ["Ca", 0.9216, 0.8678, 0.8822], ["Ca", 0.6611, 0.9982, 0.596], ["O", 0.6758, 0.3468, 0.9666], ["La", 0.6914, 0.5319, 0.9345], ["O", 0.1552, 0.3954, 0.841], ["Ca", 0.9911, 0.8228, 0.593], ["O", 0.3472, 0.6733, 0.968], ["La", 0.0559, 0.2345, 0.8762], ["O", 0.1814, 0.3599, 0.5704], ["O", 0.1173, 0.2451, 0.6332], ["O", 0.6046, 0.7026, 0.9219], ["O", 0.9477, 0.3504, 0.9006], ["Ca", 0.0046, 0.3192, 0.5995], ["O", 0.8363, 0.16, 0.8495], ["La", 0.5845, 0.4491, 0.6985], ["La", 0.8556, 0.757, 0.655], ["La", 0.9349, 0.4977, 0.7536], ["O", 0.6794, 0.3436, 0.675], ["O", 0.4677, 0.3902, 0.7413]]}, "definitions": "The barrier for holes is the channel's valence edge less the insulator's, and that for electrons is the insulator's conduction edge less the channel's. By our own rule, the glass's valence edge passes over one filled level for every 20 anions, which in oxides usually puts it 0.2 to 0.7 eV under the highest, and with nitrogen can put it further. Its conduction edge passes over up to as many empty levels that are spread over fewer than ten atoms.", "run_times": ["r²SCAN and HSE06 on the channel's crystal (8 atoms): 8 s on 16 vCPUs (Intel Xeon).", "melt, quench and vibrations of the glass with PET-MAD, 6 runs (99 atoms): 1,885 to 1,964 s each on 4 vCPUs (AMD EPYC).", "r²SCAN relaxation of the glass in the DFT code, 6 runs (99 atoms): 185 to 927 s each on 16 vCPUs (AMD EPYC, Intel Xeon).", "levels of the glass in the DFT code, once with HSE06 and twice with dielectric-dependent PBE0, 6 runs (99 atoms): 221 to 698 s each on 16 vCPUs (AMD EPYC).", "melt and quench of the insulator on the channel with PET-MAD, 10 runs (279 atoms): 1,130 to 1,645 s each on 16 vCPUs (AMD EPYC, Intel Xeon).", "r²SCAN relaxation of the stack in the DFT code, 10 runs (375 atoms): 328 to 1,493 s each on 16 vCPUs (Intel Xeon)."]}